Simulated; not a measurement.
{"formula": "Sn5GeTe7", "space_group": "C2/m", "property": "Mössbauer parameters", "of": {"nucleus": "119Sn"}, "method": {"name": "r²SCAN+rVV10", "program": "dft", "known_error": "In our tests its isomer shifts missed 27 measured ones by 0.12 mm/s on average, and its splittings were typically a quarter off, and too large for tin(II)."}, "notes": ["The parameters are for atoms at rest. Velocities are for the γ ray of 23.87 keV. The splitting has the sign of eQVzz, for the excited level's tabulated quadrupole moment Q of −132 mb (Stone, IAEA, INDC(NDS)-0833, 2021). A site's number counts its element's sites in the structure's order.", "The isomer shift is against CaSnO₃ or SnO₂, from the density at the nucleus by a straight line that is fitted to the measured shifts of 27 sites. How well it ranks similar crystals hasn't been tested.", "Spin–orbit coupling is left out, which can move the gradients at and beside Sn and Te. In our tests it moved some heavy elements' by next to nothing, and Bi's in Bi₂Se₃ by over half."], "caution": "Some of these results are doubtful; see the notes after them.", "values": {"sites": {"Sn1": {"isomer_shift_mm_per_s": 3.09, "quadrupole_splitting_mm_per_s": 0.08}, "Sn2": {"isomer_shift_mm_per_s": 3.29, "quadrupole_splitting_mm_per_s": -0.48, "Vzz_1e21_V_per_m2": 5.81, "asymmetry": 0.01, "Vzz_axis": "towards a neighbouring Te"}, "Sn3": {"isomer_shift_mm_per_s": 3.19, "quadrupole_splitting_mm_per_s": 0.3, "Vzz_1e21_V_per_m2": -3.68, "asymmetry": 0.05, "Vzz_axis": "towards a neighbouring Te"}, "Sn4": {"isomer_shift_mm_per_s": 2.87, "quadrupole_splitting_mm_per_s": 0.22, "Vzz_1e21_V_per_m2": -2.56, "asymmetry": 0.34, "Vzz_axis": "towards a neighbouring Te"}, "Sn5": {"isomer_shift_mm_per_s": 3.12, "quadrupole_splitting_mm_per_s": -0.47, "Vzz_1e21_V_per_m2": 5.62, "asymmetry": 0.16, "Vzz_axis": "towards a neighbouring Te"}, "Sn6": {"isomer_shift_mm_per_s": 3.1, "quadrupole_splitting_mm_per_s": 0.07, "Vzz_1e21_V_per_m2": -0.76, "asymmetry": 0.55, "Vzz_axis": "along c"}}, "mean_isomer_shift_mm_per_s": 3.09}, "structure": {"cell": {"a": 14.596, "b": 4.321, "c": 26.032, "beta": 91.25}, "sites": [["Sn", "2a", 0, 0, 0], ["Sn", "2c", 0, 0, 0.5], ["Sn", "4i", 0.2705, 0, 0.4218], ["Sn", "4i", 0.2801, 0, 0.0776], ["Sn", "4i", 0.436, 0, 0.8535], ["Sn", "4i", 0.4418, 0, 0.6493], ["Ge", "4i", 0.1594, 0, 0.7171], ["Te", "4i", 0.0886, 0, 0.8906], ["Te", "4i", 0.0932, 0, 0.6131], ["Te", "4i", 0.1836, 0, 0.3164], ["Te", "4i", 0.1942, 0, 0.1788], ["Te", "4i", 0.3615, 0, 0.9636], ["Te", "4i", 0.3629, 0, 0.5345], ["Te", "4i", 0.452, 0, 0.2513]], "relaxed_in": "r²SCAN+rVV10", "starting_structure": "a calculated one from the Alexandria database"}, "ground_state": {"method": "r²SCAN+rVV10", "program": "dft", "energy_above_hull_meV_per_atom": 38, "magnetic_order": "none"}, "notes_on_the_results": {"notes": ["At Sn1, a coarser mesh of k-points changes the quadrupole splitting by 0.05 mm/s.", "So its gradient, in 10²¹ V/m², isn't given as a value: Vzz = −0.94 at 45° to its shortest bond (to Te) and η = 0.69.", "At Sn2, a coarser mesh of k-points changes the quadrupole splitting by 0.03 mm/s.", "At Sn4, a coarser mesh of k-points changes the quadrupole splitting by 0.02 mm/s.", "At Sn6, a coarser mesh of k-points changes the quadrupole splitting by 0.01 mm/s.", "By Löwdin's projections, Sn2's valence shell holds 1.83 s and 2.04 p electrons, of which the p orbital along the axis of Vzz holds 0.65 electrons, and the two across it 0.69 each on average; Sn3's valence shell holds 1.80 s and 2.07 p electrons, of which the p orbital along the axis of Vzz holds 0.71 electrons, and the two across it 0.68 each on average; Sn5's valence shell holds 1.78 s and 2.07 p electrons, of which the p orbital along the axis of Vzz holds 0.66 electrons, and the two across it 0.70 each on average. These counts move charge from anions to cations, so they compare only between sites with like neighbours, and to about 0.03 electron. In our tests an imbalance of under 0.2 electron followed the gradient poorly. In a few test crystals an s electron was worth about +3.6 mm/s of shift, and a p electron −0.4.", "The remaining notes are on the crystal's structure and ground state.", "The crystal's relaxation began in space group Cm with 26 atoms in the primitive cell, and ended within 0.03 Å of the higher symmetry of space group C2/m."]}, "run_times": {"this_property": ["r²SCAN+rVV10 single point with electric field gradients, 2 runs (26 atoms): 2.4 min (80 k-points) and 2.4 min (144 k-points) on 16 vCPUs (Intel Xeon).", "r²SCAN+rVV10 single point (26 atoms, 144 k-points): 4.8 min on 16 vCPUs (Intel Xeon).", "Together these used 2.6 vCPU-hours."]}}